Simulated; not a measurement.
{"formula": "Mg4Co7Sb6", "space_group": "Im-3m", "property": "electric field gradients and quadrupole couplings", "method": {"name": "r²SCAN", "program": "dft", "known_error": "In our tests on 74 crystals, none a known magnet or with a U, 83 quadrupole couplings lay typically 10% from the measured ones, but small ones can be far off, and in four salts with nearly degenerate d orbitals Fe's Mössbauer splittings were mostly 1.6 to 3 times too large."}, "notes": ["The gradients are for atoms at rest. Vzz is the tensor's principal value of largest size. A coupling is the size of eQVzz/h, for the isotope's tabulated quadrupole moment Q (Stone, IAEA, INDC(NDS)-0833, 2021). A site's number counts its element's sites in the structure's order.", "Spin–orbit coupling is left out, which can move the gradients at and beside Sb. In our tests it moved some heavy elements' by next to nothing, and Bi's in Bi₂Se₃ by over half.", "The remaining notes are on the crystal's structure and ground state.", "r²SCAN puts the magnetic metals Cr, Fe and Co too low in energy beside many of their compounds, so one that has been made can seem unstable, most of all where that element is among its competing phases.", "r²SCAN can give a metal moments that are too large, or that the real one lacks, and can choose the wrong order."], "caution": "Some of these results are doubtful; see the notes after them.", "structure": {"cell": {"a": 8.238}, "sites": [["Mg", "8c", 0.25, 0.25, 0.25], ["Co", "2a", 0, 0, 0], ["Co", "12d", 0.25, 0, 0.5], ["Sb", "12e", 0.3122, 0, 0]], "relaxed_in": "r²SCAN", "starting_structure": "a guess, made by putting other elements into a known structure and scaling its cell"}, "values": {"sites": {"Mg": {"Vzz_1e21_V_per_m2": 2.32, "asymmetry": 0.02, "isotope": "25Mg", "quadrupole_coupling_size_MHz": 11.2, "highest_NQR_line_MHz": 3.35}, "Co1": {"Vzz_1e21_V_per_m2": 1.28, "asymmetry": 0.0, "isotope": "59Co", "quadrupole_coupling_size_MHz": 13.0, "highest_NQR_line_MHz": 2.78}, "Co2": {"Vzz_1e21_V_per_m2": 4.84, "asymmetry": 0.23, "isotope": "59Co", "quadrupole_coupling_size_MHz": 49.1, "highest_NQR_line_MHz": 10.5}, "Sb": {"Vzz_1e21_V_per_m2": 2.52, "asymmetry": 0.2, "Vzz_axis": "along ⟨100⟩", "isotope": "121Sb", "quadrupole_coupling_size_MHz": 33.1, "highest_NQR_line_MHz": 9.84}}}, "ground_state": {"method": "r²SCAN", "program": "dft", "energy_above_hull_meV_per_atom": 190, "magnetic_order": "ferrimagnetic"}, "notes_on_the_results": {"notes": ["By Löwdin's projections, Sb's p orbital along the axis of Vzz holds 1.34 electrons, and the two across it 1.31 each on average. These counts move charge from anions to cations, so they compare only between sites with like neighbours, and to about 0.03 electron. In our tests an imbalance of under 0.2 electron followed the gradient poorly.", "At Mg, Co1 and Co2, a coarser mesh of k-points may change the gradient by up to a quarter, or by 0.04 × 10²¹ V/m² where it is small.", "The gradients are those of the magnetic state, whose order, uneven filling of the orbitals or slight distortion can give a site a gradient or an asymmetry that the structure's symmetry forbids. Where it makes a site's atoms differ, the largest is given. Vzz runs from +1.23 to +2.52 at Sb and from +4.54 to +4.84 at Co2. An NQR line leaves out the hyperfine field of that order, which would split it.", "The remaining notes are on the crystal's structure and ground state.", "A non-collinear magnetic order, of which none was calculated, is likely to be lower.", "In its magnetic order, a distortion strains the crystal by up to 0.2% and shifts atoms by up to 0.01 Å, which is averaged out in the structure that is given."]}, "run_times": {"this_property": ["r²SCAN single point with electric field gradients, 2 runs (17 atoms, spin-polarised): 63 s (7×7×7 k-mesh) and 2.1 min (9×9×9 k-mesh) on 16 vCPUs (Intel Xeon).", "r²SCAN single point (17 atoms, 8×8×8 k-mesh, spin-polarised): 1.8 min on 16 vCPUs (Intel Xeon).", "Together these used 79 vCPU-minutes."]}}